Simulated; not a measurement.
{"formula": "Cs2BaNpO5", "space_group": "Immm", "property": "refractive index and optical absorption", "method": {"name": "r²SCAN by independent particles, moved to HSE06's gap, without excitons, local fields, phonons or spin–orbit coupling", "program": "dft", "known_error": "We have no test on magnets, and in our tests on 54 other crystals with direct gaps over 1.2 eV, it missed the refractive index measured below the gap by 3% on average."}, "notes": ["In a magnet one shift for all transitions is crude, and those within an ion's own shell, which colour many such crystals, are missing. With Np, spin–orbit coupling could lower the edge by anything from almost nothing to about 1.2 eV, and no value from this spectrum is corrected for that. If p, d or f levels of Np form a band edge, spin–orbit coupling mixes them, which can brighten a weak or forbidden transition, though not one that parity forbids, and can shrink the spread between polarisations. r²SCAN misplaces the f levels of Np, so the transitions from or to them are unreliable.", "Spin–orbit coupling, which is left out, splits a partly filled f shell, and may change the gap and this spectrum markedly.", "The onsets share the error of HSE06's gap. We have no test on such magnets, and in our tests on four magnetic dioxides of actinides HSE06 missed the measured gap by 0.3 eV on average.", "The remaining notes are on the crystal's structure and ground state.", "A partly filled 5f shell has several states in r²SCAN, and a calculation can end in one that is up to 0.1 eV per atom above the lowest, with another gap and another ranking of the magnetic orders.", "The ground state's moments on neptunium are the spins alone, without the orbital moments that spin–orbit coupling brings. The real moments on neptunium, and their order, may be quite different, or they may vanish.", "r²SCAN puts the filled 5f levels of neptunium too high and the empty ones too low, so the real gap may be much wider than r²SCAN's, as it was by 1.5 to 2 eV in our tests of three dioxides.", "With spin–orbit coupling a gap in r²SCAN is usually too narrow, so it needn't be nearer the real one than the gap without.", "r²SCAN can choose the wrong magnetic order, or give one to a crystal that really has none."], "structure": {"cell": {"a": 4.286, "b": 6.131, "c": 14.199}, "sites": [["Cs", "4i", 0, 0, 0.2803], ["Ba", "2b", 0, 0.5, 0.5], ["Np", "2d", 0.5, 0, 0.5], ["O", "2c", 0.5, 0.5, 0], ["O", "8l", 0, 0.2608, 0.0983]], "relaxed_in": "r²SCAN", "starting_structure": "a calculated one from the Alexandria database"}, "values": {"refractive_index_at_long_wavelengths": 1.89, "electronic_permittivity": 3.56, "refractive_index_at_589_nm": 1.92, "refractive_index_at_589_nm_by_polarisation": {"along a": 1.9, "along b": 1.95, "along c": 1.92}, "birefringence_at_long_wavelengths": 0.048, "birefringence_at_589_nm": 0.05, "abbe_number": 35, "onset_of_direct_absorption_at_1_per_μm_eV": 4.86, "onset_above_band_gap_eV": 0.91, "onset_of_direct_absorption_at_10_per_μm_eV": 5.01, "direct_absorption_at_589_nm_per_μm": 0, "efficiency_of_an_ideal_solar_cell_0.5_μm_thick_by_direct_absorption_percent": 0.0}, "ground_state": {"method": "r²SCAN", "program": "dft", "energy_above_hull_meV_per_atom": 29, "magnetic_order": "antiferromagnetic"}, "notes_on_the_results": {"notes": ["Every transition is moved up by 1.92 eV, which makes the least direct gap 3.95 eV, as in HSE06. That is also its band gap.", "The transition across r²SCAN's least direct gap is forbidden or nearly so: its Kane energy 2|p|²/m is under 0.01 eV. No transition at that point up to 3.0 eV higher has a mean Kane energy of 1 eV.", "Direct absorption that is under 1 per μm, but can still matter in a thick piece, begins at the least direct gap of 3.95 eV.", "Some polarisation reaches 1 per μm at 4.83 eV, and at 4.92 eV all of them do, a spread of 0.08 eV. By axis, it is first reached at 4.85 eV along a, 4.83 eV along b and 4.92 eV along c.", "Up to 11 eV, the mean ε₂, smoothed by 0.1 eV, has peaks of 2.2 at 5.6 eV, 4.3 at 7.6 eV, 4.6 at 8.6 eV and 3.9 at 9.3 eV."]}, "run_times": {"this_property": ["HSE06 single point with band energies, 2 runs (18 atoms, 3×3×3 k-mesh, bands at 5 k-points, spin-polarised): 8.4 to 12 min each on 16 vCPUs (Intel Xeon).", "PBEsol+U single point, 2 runs (18 atoms, 8 k-points, spin-polarised): 14 to 16 s each on 4 vCPUs (Intel Xeon).", "PBEsol+U search for the lowest filling of the orbitals (18 atoms, 8 k-points, spin-polarised, light settings): 25 s on 4 vCPUs (Intel Xeon).", "r²SCAN single point with independent-particle optics, 2 runs (18 atoms, 120 k-points, spin-polarised): 37 s (1 k-point for the optics, 64 empty bands) and 27 min (106 empty bands, k·p interpolation between the k-points) on 16 vCPUs (Intel Xeon).", "Together these used 13 vCPU-hours."]}}